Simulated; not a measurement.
{"formula": "Na5ReO6", "space_group": "C2/m", "property": "infrared spectrum", "method": {"name": "r²SCAN, from the harmonic vibrations at Γ and the Born charges", "program": "dft", "known_error": "In our tests of r²SCAN on 200 measured infrared and Raman lines of 41 crystals, half of the frequencies were within 1.6% and nine in ten within 7%, soft ones worst, but no intensity was compared with a measurement."}, "notes": ["By symmetry, the optical modes are 7Ag + 8Bg, seen in Raman spectra alone; and 7Au + 11Bu, seen in infrared spectra alone.", "Only a few kinds of bond are examined in naming a mode's motion, so it may also stretch others.", "The lines are at their harmonic, transverse frequencies. Stability away from Γ wasn't calculated. Intensities are areas, averaged over directions and for a mole of the formula as it's written. A relative one has the largest as 100, and is null where symmetry forbids the line. Brackets give the direction of the field that is absorbed. Only the main shares of the kinetic energy are given.", "The values leave out spin–orbit coupling.", "The remaining notes are on the crystal's structure and ground state.", "The gap in r²SCAN is typically 20 to 30% too narrow, by our tests."], "caution": "Some of these results are doubtful; see the notes after them.", "structure": {"cell": {"a": 5.639, "b": 9.668, "c": 5.564, "beta": 110.62}, "sites": [["Na", "2a", 0, 0, 0], ["Na", "4g", 0, 0.3271, 0], ["Na", "4h", 0, 0.1662, 0.5], ["Re", "2d", 0, 0.5, 0.5], ["O", "4i", 0.2968, 0, 0.7045], ["O", "8j", 0.2088, 0.3613, 0.7136]], "relaxed_in": "r²SCAN", "starting_structure": "a calculated one from the Materials Project"}, "values": {"infrared_active_lines": 18, "strongest_line_cm-1": 391, "its_intensity_km_per_mol": 1120, "total_intensity_km_per_mol": 7215, "highest_polar_longitudinal_frequency_cm-1": 730, "lines": [{"frequency_cm-1": 64, "symmetry": "Bu (⊥ b)", "relative_intensity": 13, "raman_active": false, "kinetic_energy": "Na 90%"}, {"frequency_cm-1": 152, "symmetry": "Bu (⊥ b)", "relative_intensity": 5, "raman_active": false, "kinetic_energy": "Na 79%, Re 18%"}, {"frequency_cm-1": 170, "symmetry": "Au (∥ b)", "relative_intensity": 8, "raman_active": false, "kinetic_energy": "Na 85%"}, {"frequency_cm-1": 174, "symmetry": "Bg", "relative_intensity": null, "raman_active": true, "kinetic_energy": "Na 97%"}, {"frequency_cm-1": 198, "symmetry": "Ag", "relative_intensity": null, "raman_active": true, "kinetic_energy": "Na 94%"}, {"frequency_cm-1": 199, "symmetry": "Bg", "relative_intensity": null, "raman_active": true, "kinetic_energy": "Na 88%"}, {"frequency_cm-1": 211, "symmetry": "Bu (⊥ b)", "relative_intensity": 5, "raman_active": false, "kinetic_energy": "Na 81%, Re 17%"}, {"frequency_cm-1": 224, "symmetry": "Au (∥ b)", "relative_intensity": 7, "raman_active": false, "kinetic_energy": "Na 82%"}, {"frequency_cm-1": 229, "symmetry": "Bu (⊥ b)", "relative_intensity": 3, "raman_active": false, "kinetic_energy": "Na 89%"}, {"frequency_cm-1": 244, "symmetry": "Bg", "relative_intensity": null, "raman_active": true, "kinetic_energy": "Na 72%, O 28%"}, {"frequency_cm-1": 254, "symmetry": "Ag", "relative_intensity": null, "raman_active": true, "kinetic_energy": "Na 54%, O 46%"}, {"frequency_cm-1": 259, "symmetry": "Bg", "relative_intensity": null, "raman_active": true, "kinetic_energy": "Na 80%, O 20%"}, {"frequency_cm-1": 263, "symmetry": "Bu (⊥ b)", "relative_intensity": 21, "raman_active": false, "kinetic_energy": "Na 79%"}, {"frequency_cm-1": 263, "symmetry": "Au (∥ b)", "relative_intensity": 16, "raman_active": false, "kinetic_energy": "Na 87%"}, {"frequency_cm-1": 285, "symmetry": "Bu (⊥ b)", "relative_intensity": 31, "raman_active": false, "kinetic_energy": "Na 55%, O 42%"}, {"frequency_cm-1": 290, "symmetry": "Ag", "relative_intensity": null, "raman_active": true, "kinetic_energy": "Na 50%, O 50%"}, {"frequency_cm-1": 291, "symmetry": "Bg", "relative_intensity": null, "raman_active": true, "kinetic_energy": "O 75%, Na 25%", "motion": "turns ReO₆ groups"}, {"frequency_cm-1": 308, "symmetry": "Bg", "relative_intensity": null, "raman_active": true, "kinetic_energy": "O 65%, Na 35%", "motion": "turns ReO₆ groups"}, {"frequency_cm-1": 327, "symmetry": "Au (∥ b)", "relative_intensity": 0, "raman_active": false, "kinetic_energy": "O 98%", "motion": "bends ReO₆ groups"}, {"frequency_cm-1": 345, "symmetry": "Bu (⊥ b)", "relative_intensity": 1, "raman_active": false, "kinetic_energy": "O 51%, Na 45%"}, {"frequency_cm-1": 347, "symmetry": "Au (∥ b)", "relative_intensity": 5, "raman_active": false, "kinetic_energy": "O 96%", "motion": "bends ReO₆ groups"}, {"frequency_cm-1": 391, "symmetry": "Au (∥ b)", "relative_intensity": 100, "raman_active": false, "kinetic_energy": "O 72%", "motion": "bends ReO₆ groups"}, {"frequency_cm-1": 391, "symmetry": "Bu (⊥ b)", "relative_intensity": 93, "raman_active": false, "kinetic_energy": "O 76%, Re 16%", "motion": "bends ReO₆ groups"}, {"frequency_cm-1": 400, "symmetry": "Bu (⊥ b)", "relative_intensity": 67, "raman_active": false, "kinetic_energy": "O 72%", "motion": "bends ReO₆ groups"}, {"frequency_cm-1": 476, "symmetry": "Bg", "relative_intensity": null, "raman_active": true, "kinetic_energy": "O 98%", "motion": "bends ReO₆ groups"}, {"frequency_cm-1": 486, "symmetry": "Ag", "relative_intensity": null, "raman_active": true, "kinetic_energy": "O 99%", "motion": "bends ReO₆ groups"}, {"frequency_cm-1": 496, "symmetry": "Ag", "relative_intensity": null, "raman_active": true, "kinetic_energy": "O 100%", "motion": "bends ReO₆ groups"}, {"frequency_cm-1": 558, "symmetry": "Au (∥ b)", "relative_intensity": 85, "raman_active": false, "kinetic_energy": "O 95%", "motion": "stretches Re–O antisymmetrically"}, {"frequency_cm-1": 558, "symmetry": "Bg", "relative_intensity": null, "raman_active": true, "kinetic_energy": "O 99%", "motion": "stretches Re–O antisymmetrically"}, {"frequency_cm-1": 564, "symmetry": "Bu (⊥ b)", "relative_intensity": 89, "raman_active": false, "kinetic_energy": "O 93%", "motion": "stretches Re–O antisymmetrically"}, {"frequency_cm-1": 584, "symmetry": "Ag", "relative_intensity": null, "raman_active": true, "kinetic_energy": "O 99%", "motion": "stretches Re–O antisymmetrically"}, {"frequency_cm-1": 605, "symmetry": "Bu (⊥ b)", "relative_intensity": 93, "raman_active": false, "kinetic_energy": "O 91%", "motion": "stretches Re–O antisymmetrically"}, {"frequency_cm-1": 772, "symmetry": "Ag", "relative_intensity": null, "raman_active": true, "kinetic_energy": "O 100%", "motion": "stretches Re–O symmetrically"}]}, "ground_state": {"method": "r²SCAN", "program": "dft", "energy_above_hull_meV_per_atom": 0, "magnetic_order": "none"}, "notes_on_the_results": {"notes": ["The second strongest line, at 391 cm⁻¹, is 93% as strong as the strongest, so a small error could make them change places.", "The Born charges, as means over directions and each element's atoms, are 1.07 for Na, 6.67 for Re and −2.01 for O. A line's dipole needn't follow from the mean Born charges, since their principal values run from 0.52 to 1.46 for Na and from −3.56 to −1.17 for O."]}, "run_times": {"this_property": ["r²SCAN DFPT Γ-point phonons, permittivity and Born charges with their ground state (12 atoms, 5×5×5 k-mesh, further k-points of its own for the field's response): 5 s on one H100 GPU."]}}